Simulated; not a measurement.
{"formula": "K2B4O7", "space_group": "P-1", "property": "relaxed structure and ground state", "method": {"name": "PBE", "program": "dft", "in_general": "The crystal is relaxed with density functional theory in a plane-wave PAW code, using PBE, a GGA functional, with spin. DFT starts from a learned potential's guess (PET-MAD or PET-OMat) where that lies near the starting structure, and from the starting structure too where the guess goes far. A few collinear magnetic orders are tried wherever a moment survives, and the relaxation keeps the starting symmetry unless such an order lowers it. All this is at 0 K, for perfectly ordered crystals, without zero-point energy, spin–orbit coupling, a Hubbard U or long-range dispersion forces."}, "structure": {"cell": {"a": 6.56, "b": 9.812, "c": 10.537, "alpha": 89.19, "beta": 77.41, "gamma": 79}, "sites": [["K", "2i", 0.1427, 0.1229, 0.0386], ["K", "2i", 0.1637, 0.5191, 0.1249], ["K", "2i", 0.2595, 0.9968, 0.4081], ["K", "2i", 0.2857, 0.6253, 0.5014], ["B", "2i", 0.0516, 0.1538, 0.7303], ["B", "2i", 0.1758, 0.2951, 0.5436], ["B", "2i", 0.3046, 0.9095, 0.7326], ["B", "2i", 0.314, 0.3125, 0.7466], ["B", "2i", 0.3637, 0.8049, 0.1585], ["B", "2i", 0.3721, 0.555, 0.8088], ["B", "2i", 0.3919, 0.2962, 0.3137], ["B", "2i", 0.435, 0.7721, 0.9059], ["O", "2i", 0.0191, 0.2251, 0.6063], ["O", "2i", 0.1512, 0.8691, 0.1859], ["O", "2i", 0.1538, 0.2331, 0.8033], ["O", "2i", 0.1797, 0.0135, 0.6799], ["O", "2i", 0.1893, 0.3141, 0.4116], ["O", "2i", 0.2679, 0.4449, 0.8257], ["O", "2i", 0.2921, 0.8966, 0.8644], ["O", "2i", 0.3059, 0.3468, 0.6079], ["O", "2i", 0.3215, 0.6513, 0.9109], ["O", "2i", 0.3602, 0.2574, 0.1884], ["O", "2i", 0.4477, 0.8157, 0.6423], ["O", "2i", 0.4612, 0.762, 0.2599], ["O", "2i", 0.4777, 0.4299, 0.3029], ["O", "2i", 0.48, 0.7941, 0.0327]], "relaxed_in": "PBE", "starting_structure": "a measured one from the Crystallography Open Database", "before_relaxation": {"space_group": "P-1", "cell": {"a": 6.484, "b": 9.604, "c": 10.413, "alpha": 89.28, "beta": 77.25, "gamma": 78.75}, "sites": [["K", "2i", 0.1306, 0.1249, 0.0414], ["K", "2i", 0.1639, 0.52, 0.1255], ["K", "2i", 0.2508, 0.9988, 0.4071], ["K", "2i", 0.2876, 0.6257, 0.5026], ["B", "2i", 0.0498, 0.1547, 0.7321], ["B", "2i", 0.1685, 0.3, 0.5461], ["B", "2i", 0.3088, 0.9112, 0.7296], ["B", "2i", 0.3134, 0.3137, 0.7492], ["B", "2i", 0.3668, 0.8075, 0.1562], ["B", "2i", 0.3747, 0.5566, 0.8119], ["B", "2i", 0.3839, 0.2978, 0.3157], ["B", "2i", 0.4431, 0.7772, 0.9055], ["O", "2i", 0.0119, 0.23, 0.6102], ["O", "2i", 0.1519, 0.8687, 0.181], ["O", "2i", 0.1553, 0.2313, 0.8057], ["O", "2i", 0.1762, 0.0121, 0.6775], ["O", "2i", 0.1803, 0.3206, 0.4147], ["O", "2i", 0.2669, 0.4467, 0.8306], ["O", "2i", 0.2982, 0.9015, 0.8621], ["O", "2i", 0.3034, 0.3501, 0.6101], ["O", "2i", 0.329, 0.6545, 0.9134], ["O", "2i", 0.351, 0.2554, 0.1907], ["O", "2i", 0.4554, 0.8167, 0.639], ["O", "2i", 0.4593, 0.7619, 0.2593], ["O", "2i", 0.4749, 0.431, 0.3019], ["O", "2i", 0.4884, 0.8023, 0.0314]]}}, "values": {"volume_Å3_per_atom": 12.49, "density_g_per_cm3": 2.39, "formation_energy_eV_per_atom": -2.39, "band_gap_eV": 4.82, "least_direct_gap_eV": 4.86, "magnetic_order": "none"}, "measured": ["Measured at an unlisted temperature: a = 6.484 Å, b = 9.604 Å, c = 10.413 Å, α = 89.28°, β = 77.25° and γ = 78.75° (Krogh-Moe, Acta Crystallographica B 28, 3089, 1972; COD 2107366). The relaxed volume is 4.8% larger. In the measured cell, the relaxed fractional coordinates put every atom within 0.11 Å of its measured place."], "notes_on_the_results": {"notes": ["Relaxed K₂B₄O₇: space group P-1, 52 atoms in the primitive cell, 12.49 Å³ per atom, 2.39 g/cm³", "Neighbours: K1 has 8 O (6 at 2.68 to 2.91 and 2 at 3.35 Å) [2 more O at 3.54 to 3.65 Å]. K2 has 8 O at 2.69 to 3.48 Å [4 more O at 3.62 to 3.70 Å]. K3 has 11 O at 2.74 to 3.57 Å [2 more O at 3.92 to 3.96 Å]. K4 has 8 O at 2.69 to 2.99 Å [1 more O at 3.42 Å]. B1, B4, B7 and B8 have 4 O at 1.44 to 1.52 Å. B2, B3, B5 and B6 have 3 O at 1.37 to 1.39 Å. O1 and O9 have 2 B at 1.38 to 1.51 Å (117 to 121° apart) and 3 K (1 at 2.69 and 2 at 3.04 to 3.41 Å). O2, O3, O5, O7, O8 and O12 have 2 B at 1.37 to 1.51 Å (117 to 138° apart) and 2 K at 2.68 to 3.06 Å. O4 and O6 have 2 B at 1.37 to 1.51 Å (129 to 134° apart) and 2 K (1 at 2.72 to 2.80 and 1 at 3.14 to 3.23 Å). O10 and O11 have 2 B at 1.39 to 1.51 Å (110 to 120° apart) and 3 K (2 at 2.79 to 2.89 and 1 at 3.34 to 3.48 Å). O13 has 2 B at 1.39 and 1.52 Å (117° apart) and 3 K (1 at 2.77, 1 at 2.83 and 1 at 3.08 Å). O14 has 2 B at 1.37 and 1.46 Å (135° apart) and 1 K at 2.70 Å. The shortest K–B distance is 3.12 Å and K–K 3.36 Å.", "Formation energy: −2.390 eV per atom, from bcc K (space group Im-3m), α-rhombohedral B (space group R-3m) and O₂ molecules.", "Magnetism: no moments survive from a start with parallel spins.", "Band gap (PBE): 4.82 eV, indirect, from a point near k = (0.46, 0.38, 0.13) to Γ. The least direct gap is 4.86 eV, at Γ. Here k is in the reciprocal axes of the conventional cell."]}, "run_times": {"this_calculation": ["The learned potential PET-MAD, first guess at the structure, which DFT may not use (52 atoms): 28 s on 4 vCPUs (Intel Xeon).", "PBE single point, 2 runs (52 atoms): 16 s (18 k-points, spin-polarised) and 59 s (72 k-points) on 16 vCPUs.", "PBE relaxation (52 atoms, 18 k-points, 7 steps): 25 s on 16 vCPUs (Intel Xeon).", "PBE single point with band energies, 3 runs (52 atoms, 18 k-points): from 12 s (bands at 15 k-points) to 41 s (bands at 80 k-points) on 16 vCPUs, summing to 71 s.", "Together these used 47 vCPU-minutes."]}}